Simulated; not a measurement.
{"formula": "FeInZrS3", "space_group": "Cmcm", "property": "electric field gradients and quadrupole couplings", "method": {"name": "r²SCAN", "program": "dft", "known_error": "In our tests on 74 crystals, none a known magnet or with a U, 83 quadrupole couplings lay typically 10% from the measured ones, but small ones can be far off, and in four salts with nearly degenerate d orbitals Fe's Mössbauer splittings were mostly 1.6 to 3 times too large."}, "notes": ["The gradients are for atoms at rest. Vzz is the tensor's principal value of largest size. A coupling is the size of eQVzz/h, for the isotope's tabulated quadrupole moment Q (Stone, IAEA, INDC(NDS)-0833, 2021). A site's number counts its element's sites in the structure's order.", "Spin–orbit coupling is left out, which can move the gradients at and beside In. In our tests it moved some heavy elements' by next to nothing, and Bi's in Bi₂Se₃ by over half.", "The remaining notes are on the crystal's structure and ground state.", "Without a U, r²SCAN can turn an insulating sulfide or selenide with moments into a metal, as r²SCAN did GaV₄S₈ in our tests, though most such metals had no gap in HSE06 either.", "r²SCAN can give a metal moments that are too large, or that the real one lacks, and can choose the wrong order.", "r²SCAN puts the magnetic metals Cr, Fe and Co too low in energy beside many of their compounds, so this crystal's energy above the hull may be too high."], "caution": "Some of these results are doubtful; see the notes after them.", "structure": {"cell": {"a": 3.688, "b": 14.269, "c": 9.754}, "sites": [["Fe", "4c", 0, 0.4669, 0.25], ["In", "4c", 0, 0.7449, 0.25], ["Zr", "4a", 0, 0, 0], ["S", "4c", 0, 0.0667, 0.25], ["S", "8f", 0, 0.377, 0.0559]], "relaxed_in": "r²SCAN", "starting_structure": "a calculated one from the Open Quantum Materials Database"}, "values": {"sites": {"Fe": {"Vzz_1e21_V_per_m2": 3.3, "asymmetry": 0.41}, "In": {"Vzz_1e21_V_per_m2": -2.26, "asymmetry": 0.94, "isotope": "115In", "quadrupole_coupling_size_MHz": 42.2, "highest_NQR_line_MHz": 6.5}, "Zr": {"Vzz_1e21_V_per_m2": 2.1, "asymmetry": 0.24, "isotope": "91Zr", "quadrupole_coupling_size_MHz": 8.95, "highest_NQR_line_MHz": 2.66}, "S1": {"Vzz_1e21_V_per_m2": -1.62, "asymmetry": 0.32, "isotope": "33S", "quadrupole_coupling_size_MHz": 2.71, "highest_NQR_line_MHz": 1.38}, "S2": {"Vzz_1e21_V_per_m2": -1.88, "asymmetry": 0.56, "isotope": "33S", "quadrupole_coupling_size_MHz": 3.15, "highest_NQR_line_MHz": 1.66}}}, "ground_state": {"method": "r²SCAN", "program": "dft", "energy_above_hull_meV_per_atom": 73, "magnetic_order": "ferromagnetic", "kind_of_order_is_decided_in_this_method": false}, "notes_on_the_results": {"notes": ["By Löwdin's projections, In's p orbital along the axis of Vzz holds 0.34 electrons, and the two across it 0.30 each on average. These counts move charge from anions to cations, so they compare only between sites with like neighbours, and to about 0.03 electron. In our tests an imbalance of under 0.2 electron followed the gradient poorly.", "At Fe, Zr, S1 and S2, a coarser mesh of k-points may change the gradient by up to a quarter, or by 0.04 × 10²¹ V/m² where it is small.", "The gradients are those of the magnetic state, whose order, uneven filling of the orbitals or slight distortion can give a site a gradient or an asymmetry that the structure's symmetry forbids. Where it makes a site's atoms differ, the largest is given. Vzz runs from ±1.53 to 2.26 at In, from +3.17 to +3.30 at Fe and from +1.72 to +2.10 at Zr. An NQR line leaves out the hyperfine field of that order, which would split it.", "Where the asymmetry is near 1, Vzz's sign and axis say little.", "The remaining notes are on the crystal's structure and ground state.", "The magnetic order is undecided, since an order that lay near or below parallel spins in rougher runs has no final run on this structure.", "A distortion to a lower symmetry shifts atoms by up to 0.07 Å, which is averaged out in the structure that is given."]}, "run_times": {"this_property": ["r²SCAN single point with electric field gradients, 2 runs (48 atoms, spin-polarised): 4.2 min (60 k-points) and 8.1 min (96 k-points) on 16 vCPUs (AMD EPYC).", "r²SCAN single point (48 atoms, 120 k-points, spin-polarised): 18 min on 16 vCPUs (AMD EPYC).", "Together these used 8.1 vCPU-hours."]}}